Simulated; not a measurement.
{"formula": "Sr4CuMn2O9", "space_group": "P1", "property": "magnetic ground state among collinear orders", "method": {"name": "r²SCAN+U (U = 1.7 eV on Mn)", "program": "dft", "known_error": "On oxides and halides with a U in our tests, it told rightly whether a magnet has a net moment or is an antiferromagnet in 158 of 184, missed measured ordered moments by 0.3 μB on average, and gave an order to 10 of 11 that really have none. Its competing phases and elements may have used any of our builds. Put on one zero, their energies agreed within 0.13 meV per atom in nine of ten, but about one magnetic run in fifty ended in another state."}, "notes": ["The moments are spins alone, and a site's is that within a sphere whose radius is about 0.4 of its atom's shortest bond.", "A label such as Cu1 counts that element's sites, in the structure's order."], "caution": "Some of these results are doubtful; see the notes after them.", "structure": {"cell": {"a": 7.807, "b": 9.594, "c": 9.599, "alpha": 60.25, "beta": 89.84, "gamma": 89.97}, "sites": [["Sr", "1a", 0, 0, 0], ["Sr", "1a", 0, 0.3546, 0.287], ["Sr", "1a", 0.2438, 0.0285, 0.3115], ["Sr", "1a", 0.2488, 0.3067, 0.6656], ["Sr", "1a", 0.254, 0.6619, 0.9569], ["Sr", "1a", 0.4996, 0.9717, 0.9711], ["Sr", "1a", 0.5021, 0.3356, 0.333], ["Sr", "1a", 0.5029, 0.6849, 0.6262], ["Sr", "1a", 0.7469, 0.6633, 0.983], ["Sr", "1a", 0.7486, 0.3408, 0.6337], ["Sr", "1a", 0.7522, 0.9952, 0.3103], ["Sr", "1a", 0.992, 0.6378, 0.6452], ["Cu", "1a", 0.0086, 0.9424, 0.6958], ["Cu", "1a", 0.2489, 0.6679, 0.3666], ["Cu", "1a", 0.4896, 0.2769, 0.0323], ["Mn", "1a", 0.1551, 0.3369, 0.9673], ["Mn", "1a", 0.3444, 0.0052, 0.6362], ["Mn", "1a", 0.5856, 0.6697, 0.3023], ["Mn", "1a", 0.6755, 0.01, 0.6323], ["Mn", "1a", 0.8239, 0.3373, 0.9677], ["Mn", "1a", 0.9132, 0.6704, 0.299], ["O", "1a", 0.0271, 0.6771, 0.1278], ["O", "1a", 0.0574, 0.5108, 0.4559], ["O", "1a", 0.0577, 0.8224, 0.3108], ["O", "1a", 0.1995, 0.8544, 0.6257], ["O", "1a", 0.2023, 0.9856, 0.805], ["O", "1a", 0.2244, 0.1785, 0.4803], ["O", "1a", 0.2734, 0.4932, 0.7948], ["O", "1a", 0.2982, 0.1684, 0.9871], ["O", "1a", 0.2985, 0.3482, 0.1192], ["O", "1a", 0.4379, 0.8259, 0.3019], ["O", "1a", 0.4436, 0.5154, 0.4668], ["O", "1a", 0.4709, 0.6596, 0.1397], ["O", "1a", 0.5071, 0.0122, 0.4785], ["O", "1a", 0.5073, 0.1468, 0.6603], ["O", "1a", 0.5091, 0.8401, 0.7842], ["O", "1a", 0.6791, 0.3497, 0.1144], ["O", "1a", 0.6801, 0.175, 0.983], ["O", "1a", 0.7138, 0.4946, 0.7966], ["O", "1a", 0.748, 0.8254, 0.156], ["O", "1a", 0.7489, 0.6728, 0.4545], ["O", "1a", 0.751, 0.5175, 0.3091], ["O", "1a", 0.7847, 0.1816, 0.4751], ["O", "1a", 0.8178, 0.9959, 0.7945], ["O", "1a", 0.8212, 0.864, 0.6182], ["O", "1a", 0.9902, 0.1847, 0.1367], ["O", "1a", 0.9915, 0.3108, 0.8283], ["O", "1a", 0.9923, 0.4908, 0.9626]], "relaxed_in": "r²SCAN+U (U = 1.7 eV on Mn)", "starting_structure": "a calculated one from the Materials Project"}, "values": {"magnetic_order": "ferrimagnetic", "kind_of_order_is_decided_in_this_method": false, "net_moment_μB_per_formula_unit": 1.0, "magnetisation_T": 0.056, "site_moments_μB": {"Cu1": 0.61, "Cu2": 0.61, "Cu3": 0.61, "Mn1": 2.51, "Mn2": -2.54, "Mn3": -2.52, "Mn4": 2.46, "Mn5": -2.49, "Mn6": 2.5, "O2": 0.09, "O3": 0.1, "O4": 0.09, "O5": 0.09, "O8": 0.09, "O9": 0.08, "O10": 0.1, "O11": 0.09, "O16": 0.11, "O17": 0.11, "O23": 0.1, "O24": 0.1}, "list_of_orders": [{"order": "the ground state's order (spins opposed in all of the Mn3–Mn6 pairs at 2.57 Å, none of the Cu2–Mn1 pairs at 5.06 Å, none of the Cu1–Mn6 pairs at 5.08 Å, all of the Cu2–Mn2 pairs at 5.10 Å and all of the Cu3–Mn3 pairs at 5.12 Å)", "energy_meV_per_magnetic_atom": -6.9}, {"order": "spins opposed in all of the Mn3–Mn6 pairs at 2.57 Å, all of the Cu2–Mn1 pairs at 5.06 Å, none of the Cu1–Mn6 pairs at 5.08 Å, none of the Cu2–Mn2 pairs at 5.10 Å and none of the Cu3–Mn3 pairs at 5.12 Å", "energy_meV_per_magnetic_atom": -6.8}, {"order": "spins opposed in all of the Mn3–Mn6 pairs at 2.57 Å, none of the Cu2–Mn1 pairs at 5.06 Å, all of the Cu1–Mn6 pairs at 5.08 Å, all of the Cu2–Mn2 pairs at 5.10 Å and all of the Cu3–Mn3 pairs at 5.12 Å", "energy_meV_per_magnetic_atom": -6.7}, {"order": "Cu opposed to Mn (spins opposed in none of the Mn3–Mn6 pairs at 2.57 Å, all of the Cu2–Mn1 pairs at 5.06 Å, all of the Cu1–Mn6 pairs at 5.08 Å, all of the Cu2–Mn2 pairs at 5.10 Å and all of the Cu3–Mn3 pairs at 5.12 Å)", "energy_meV_per_magnetic_atom": -3.7}, {"order": "parallel spins", "energy_meV_per_magnetic_atom": 0}]}, "ground_state": {"method": "r²SCAN+U", "program": "dft", "energy_above_hull_meV_per_atom": 0}, "notes_on_the_results": {"notes": ["By their coarse meshes of k-points, the list's energies can be several meV off.", "The magnetic order is undecided, since the lowest states are too close to rank with confidence. One of them has opposed spins and no net moment, and the values are for another. Spins are opposed in all of the Mn3–Mn6 pairs at 2.56 Å and in all of the Mn2–Mn4 pairs at 2.59 Å.", "This is the lowest state found from 99 collinear starts. The list's distances and energies, per Cu or Mn atom, are from rougher runs with fewer k-points, on the structure relaxed from parallel spins. With the two compared states relaxed and with the full k-points, this state lies 7.8 meV per Cu or Mn atom below parallel spins. The gap depends on the order: in r²SCAN+U and on the same k-points, another state, with opposed spins and no net moment, has a gap that is 0.08 eV wider. The list leaves out further states, from −6.7 up.", "The crystal has moments on Cu, which has no U, and in our tests on such compounds the gap in r²SCAN+U was typically a third of HSE06's."]}}